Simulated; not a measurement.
{"title": "H₂O replacing H on (*C)₂(*CH)CH, with a second H₂O as the proton's relay, on diamond(100)-(2×1), with one H on each dimer atom", "sort": "exchange of an end group", "process": "chemical etching, by neutral molecules or atoms in a vacuum, with no ions, light or solvent", "equation": "(*C)₂(*CH)CH + H₂O(g) + H₂O(g) → (*C)₂(*CH)C(OH) + H₂(g) + H₂O(g)", "notation": "A star marks an atom that is bound to the rest of the solid, a dot a dangling bond, and (g) one molecule or atom in the gas.", "surface": "diamond(100)-(2×1), with one H on each dimer atom.", "molecules": ["H₂O, water"], "series": [{"series": "A molecule breaks one of a surface atom's bonds (the proton's relay: H₂O; the surface: diamond(100)-(2×1), with one H on each dimer atom; the site: 1; the bond: to H; the atom's end groups: H; the atom's bonds to the solid: 3)", "what_changes": "the etchant", "here": "H₂O"}, {"series": "A molecule breaks one of a surface atom's bonds (the etchant: H₂O; the surface: diamond(100)-(2×1), with one H on each dimer atom; the site: 1; the bond: to H; the atom's end groups: H; the atom's bonds to the solid: 3)", "what_changes": "the proton's relay", "here": "H₂O"}, {"series": "A molecule breaks one of a surface atom's bonds (the etchant: H₂O; the proton's relay: H₂O; the atom's end groups: H; the atom's bonds to the solid: 3; the kind of bond: an end group's)", "what_changes": "the surface and its site", "here": "diamond(100)-(2×1), with one H on each dimer atom; site 1; (*C)₂(*CH)CH; bond to H"}], "method": {"slab": "The slab was cut from the bulk crystal, with 8 atomic layers and a back of H-ended dimers. The lowest 3 layers and their H are held. For this record DFT relaxed all but the 64 held atoms of the slab's 160 (C₁₂₈H₃₂), in a periodic cell of 10.06 by 10.06 Å at 90° (1.01 nm²) that is 25 Å high. The cell's sides and the held atoms' places were set beforehand, with our DFT code, another plane-wave PAW code.", "dft": "Plane-wave PAW DFT in VASP 6.6.1, with a cutoff of 500 eV, a 2×2 mesh of k-points shifted from Γ by 0.5 and 0.5 of a step, Gaussian smearing of 0.01 eV and a dipole correction. Each gas is one molecule in a box, at the same cutoff. The PAW datasets are VASP's C_GW_new, H_GW and O_GW_new, whose projectors are applied in real space on slabs. Structures were converged on r²SCAN+rVV10's own forces, to 0.03 eV/Å unless a doubt says otherwise, by our optimiser, in which a learned potential only chooses the next point. Each energy is then a single point from a fresh start, with its total moment held at a whole number. Where a closed shell on a slab had orbitals that polarise easily, or a narrow gap, a start with opposed moments was tried too, and a triplet if that won, if the gap was narrow or, in r²SCAN+rVV10, if one atom had filled and empty levels close together. A molecule with a small gap was tried at other total moments. Other methods began from r²SCAN+rVV10's moments, and on a slab kept an open shell's total. The lowest state is given, and that search can miss a lower one. The values in HSE06-D3(BJ), rev-vdW-DF2 and RPBE are such single points on r²SCAN+rVV10's structures, and not those methods' own minima or saddles. RPBE has no dispersion term, so can put a state that dispersion binds, as it does a large adsorbed molecule, far too high. Short launches in RPBE start each run, seed its spins, and print the charges of r²SCAN+rVV10's orbitals, which they then hold still. Their energies and forces, of which VASP can warn, aren't used. HSE06's exact exchange is on VASP's coarser grid (PRECFOCK = Fast), which by an estimate puts about 1% of such cases off by 0.02 to 0.05 eV, or over 10% of a small value.", "search": "Paths were searched with the potential PET-MAD (PET-MAD-S 1.6, learned from r²SCAN without spin), with D3(BJ) added. From 1 choice of reacting atoms it relaxed 320 poses with the bonds half made, tried to climb from 39 of them to saddles, and drove the bonds from 30 other starts, and found 3 paths, repeats included. 2 of the lowest paths were then tried in DFT. A path, or another reaction altogether, may exist. Beside those counts, a second search from 31 new starts, with another learned potential, offered DFT no further path. The lowest product was also sought by a second search, from new starts.", "zero_point_terms": "They are harmonic, from the vibrations of 12 atoms at and around the reacting bonds, with all the others held. DFT's are from central differences of 0.03 Å, which soften the turning of an X–H, so that a free H₂'s or HF's reads up to about 200i cm⁻¹. "}, "known_errors": ["Where 17 saddles from the same search were set against experiments, mostly for small molecules on silicon and metals, r²SCAN+rVV10's energy from the gas was off by 0.38 eV on average (70% of their mean size), and too low in 16. Against seven measured activation energies of eliminations from silanes, halodisilanes and germanes in the gas, r²SCAN+rVV10 with zero-point terms was off by 0.18 eV on average (8%), and missed our mark on the changes between like reactions (0.28 eV off, or about 100% of their mean size). On those molecules ωB97M-V (7%) and CCSD(T) (5%) met our marks. The highest step of one atom's removal didn't predict the measured activation energies of eight whole etches of Si and SiO₂, and missed our mark. Three of those, all by halogens or their atoms, had a stage for which no path to a stable product was found, and the other five were off by 0.8 eV on average (about 80%). These checks, and any counts of repeated searches, are from calculations in our DFT code, another code. The quickest 26 of 28 steps that were searched afresh in both codes had the same sort of outcome, though in one a search found only a part of the path. Their r²SCAN+rVV10 barriers and other energies differed by a mean 0.018 eV (under 2%), and by at most 0.05 eV but for two reaction energies (0.13 and 0.28 eV), whose searches probably found different products. The other 2 weren't compared.", "In a random 44 steps with a whole barrier, a harder search from another seed moved that by a mean 0.04 eV (3%), and lowered no highest saddle by over 0.05 eV, but in two it found only a barrier 0.3 or 0.5 eV (5 or 48%) higher. Of eight with a partial or stray path, it lowered one by 1.05 eV (75% of those barriers' mean). Of 11 with no barrier, it gave a saddle in one. ", "Energies are electronic ones, extrapolated to no smearing, with no zero-point, thermal or entropy terms and no spin–orbit coupling. They hold for this slab and coverage, and the slab's size wasn't varied for this case."], "reacting_bonds": {"mechanism_searched": "The reacting C atom gains OH, and the H atom from which it parts gains H. The proton goes by way of a second H₂O, which takes it and gives up one of its own.", "where_the_product's_search_began": "by a relay", "bonds_to_form": ["C113–O161", "O164–H162", "H145–H165"], "bonds_to_break": ["O161–H162", "O164–H165", "C113–H145"]}, "outcome": "No path for this step was found, so the barrier is unknown. The search ended thus: “It reacted in another way first.” The product is the lowest that a separate search with the potential found, relaxed by DFT.", "values": [{"quantity": "barrier", "definition": "No path was found.", "eV": null}, {"quantity": "adsorption energy", "definition": "The energy of the adsorbed complex less that of the reactants apart. It's negative where the gas binds, before it reacts. Only places near the reacting sites were searched.", "eV": {"r²SCAN+rVV10": -0.54, "HSE06-D3(BJ)": -0.47, "rev-vdW-DF2": -0.46, "RPBE": -0.06}, "agreement": "The slab's 3 methods with dispersion agree on the sign, and span 0.08 eV, or 15% of r²SCAN+rVV10's value. RPBE, without dispersion, has the same sign as r²SCAN+rVV10.", "zero_point_term_to_add_eV": {"r²SCAN+rVV10": 0.13}}, {"quantity": "reaction energy", "definition": "The energy of the products apart less that of the reactants apart. It's negative where the step releases energy.", "eV": {"r²SCAN+rVV10": 0.78, "HSE06-D3(BJ)": 0.91, "rev-vdW-DF2": 0.73, "RPBE": 1.07}, "agreement": "The slab's 3 methods with dispersion agree on the sign, and span 0.18 eV, or 23% of r²SCAN+rVV10's value. RPBE, without dispersion, has the same sign as r²SCAN+rVV10.", "zero_point_term_to_add_eV": {"r²SCAN+rVV10": -0.22}}], "states": {"about": "All of these are r²SCAN+rVV10's, unless a key names another method. An atom's number is its place in the cell, and a bonded neighbour is any atom within about 1.3 times the sum of the covalent radii, which at a saddle can be a mere contact. Energies count from the surface before the step, with any arriving gas far away. Stiff vibrations are the harmonic ones above 1300 cm⁻¹, of the atoms around the reacting bonds alone. A slab's gap and edges are those of the whole thin slab at its k-points, surface states and underside included, so they aren't the material's own. Those points omit Γ, so they can overstate even the slab's gap, and serve only to compare states. Where a molecule has no bound empty level, its LUMO is a state of its box. The dipole is the whole cell's, and is positive where its positive end is on top. Bader's charges are from VASP's smooth valence density, in basins that critic2 found, and in tests lay up to 0.23 e from those of our DFT code (about 6% of Si's, and 10% of H's). ", "in_order": [{"state": "the surface before the step", "is": "a minimum", "lengths_Å": {"C113–H145": 1.1}, "stiff_vibrations_per_cm": [3018, 3030], "bonded_neighbours_Å": {"C113": "H145 1.10, C98 1.54, C102 1.54, C116 1.62", "H145": "C113 1.10"}, "bader_charges_e": {"C113": 0.03, "H145": -0.04}, "gap_eV": {"r²SCAN+rVV10": 4.36, "HSE06-D3(BJ)": 4.62}, "band_edges_from_the_vacuum_eV": {"r²SCAN+rVV10": {"highest_filled": -4.66, "lowest_empty": -0.3}, "HSE06-D3(BJ)": {"highest_filled": -5.11, "lowest_empty": -0.49}}, "dipole_e_Å": 0.0}, {"state": "the first arriving gas", "is": "a molecule of H₂O", "lengths_Å": {"O161–H162": 0.96}, "stiff_vibrations_per_cm": [1629, 3778, 3882], "bonded_neighbours_Å": {"O161": "H162 0.96, H163 0.96", "H162": "O161 0.96"}, "bader_charges_e": {"O161": -1.25, "H162": 0.62}, "homo_lumo_gap_eV": {"r²SCAN+rVV10": 7.19, "HSE06-D3(BJ)": 7.95}}, {"state": "the second arriving gas", "is": "a molecule of H₂O", "lengths_Å": {"O164–H165": 0.96}, "stiff_vibrations_per_cm": [1629, 3778, 3882], "bonded_neighbours_Å": {"O164": "H165 0.96, H166 0.96", "H165": "O164 0.96"}, "bader_charges_e": {"O164": -1.25, "H165": 0.62}, "homo_lumo_gap_eV": {"r²SCAN+rVV10": 7.19, "HSE06-D3(BJ)": 7.95}}, {"state": "the adsorbed complex", "is": "a minimum off the path, the lowest that was found with the gas whole, which may lie at another site", "energy_eV": -0.54, "lengths_Å": {"O164–H162": 1.89, "O161–H162": 0.97, "O164–H165": 0.96, "H166–H147": 2.06, "O161–H146": 2.5}, "bonded_neighbours_Å": {"H146": "C114 1.10", "H147": "C115 1.10", "O161": "H163 0.96, H162 0.97", "H162": "O161 0.97", "O164": "H165 0.96, H166 0.97", "H165": "O164 0.96", "H166": "O164 0.97"}, "bader_charges_e": {"H146": 0.0, "H147": -0.06, "O161": -1.28, "H162": 0.65, "O164": -1.26, "H165": 0.63, "H166": 0.64, "sum over the atoms from the gas": -0.02}, "gap_eV": {"r²SCAN+rVV10": 4.0, "HSE06-D3(BJ)": 4.32}, "dipole_e_Å": 0.04}, {"state": "the surface after the step", "is": "a minimum", "lengths_Å": {"C113–O161": 1.42}, "stiff_vibrations_per_cm": [1342, 3015, 3757], "bonded_neighbours_Å": {"C113": "O161 1.42, C102 1.54, C98 1.54, C116 1.63", "O161": "H163 0.96, C113 1.42"}, "bader_charges_e": {"C113": 0.53, "O161": -1.19}, "gap_eV": {"r²SCAN+rVV10": 4.35, "HSE06-D3(BJ)": 4.61}, "band_edges_from_the_vacuum_eV": {"r²SCAN+rVV10": {"highest_filled": -4.71, "lowest_empty": -0.37}, "HSE06-D3(BJ)": {"highest_filled": -5.18, "lowest_empty": -0.57}}, "dipole_e_Å": -0.04}, {"state": "the first leaving gas", "is": "a molecule of H₂", "lengths_Å": {"H145–H165": 0.74}, "stiff_vibrations_per_cm": [4379], "bonded_neighbours_Å": {"H145": "H165 0.74", "H165": "H145 0.74"}, "bader_charges_e": {"H145": 0.0, "H165": 0.0}, "homo_lumo_gap_eV": {"r²SCAN+rVV10": 10.86, "HSE06-D3(BJ)": 11.46}}, {"state": "the second leaving gas", "is": "a molecule of H₂O", "lengths_Å": {"O164–H162": 0.96}, "stiff_vibrations_per_cm": [1637, 3783, 3887], "bonded_neighbours_Å": {"H162": "O164 0.96", "O164": "H166 0.96, H162 0.96"}, "bader_charges_e": {"H162": 0.61, "O164": -1.24}, "homo_lumo_gap_eV": {"r²SCAN+rVV10": 7.19, "HSE06-D3(BJ)": 7.95}}]}, "structures": {"about": "Positions in Å of the reacting groups and the atoms that hold them, with the vacuum along +z. The minima and saddles are r²SCAN+rVV10's. The slab is periodic in its plane, so two bonded atoms may be printed a cell apart.", "the surface before the step": "C98 6.29 8.74 12.31; C102 8.80 8.74 12.31; C113 7.55 8.38 13.12; C116 7.55 6.75 13.10; H145 7.55 8.80 14.13", "the surface after the step": "C98 6.29 8.74 12.31; C102 8.81 8.74 12.32; C113 7.55 8.37 13.12; C116 7.55 6.74 13.10; O161 7.63 8.92 14.43; H163 6.84 8.64 14.91"}, "run_times": ["search for the step's paths with the learned potential PET-MAD and D3(BJ), 2 runs (166 atoms): 15,622 to 20,127 s each on 16 vCPUs (AMD EPYC).", "starts for a second search with the learned potential PET-MAD and D3(BJ), 2 runs (166 atoms): 427 to 772 s each on 8 vCPUs (AMD EPYC).", "searches for saddles and their ends with a learned potential, and not DFT, 2 runs (166 atoms): 139 to 171 s each on one shared H100.", "r²SCAN+rVV10 relaxation in VASP, with the learned potential PET-MAD choosing the steps, 16 runs (160 to 166 atoms): 403 to 2,071 s each on 32 vCPUs (AMD EPYC, Intel Xeon).", "r²SCAN+rVV10 single point in VASP, after a rough start in RPBE, 16 runs (160 to 166 atoms): 264 to 475 s each on 32 vCPUs (AMD EPYC, Intel Xeon).", "r²SCAN+rVV10 relaxation of a molecule in VASP, with the learned potential PET-MAD choosing the steps, 3 runs (2 to 3 atoms): 67 to 119 s each on 8 vCPUs (AMD EPYC, Intel Xeon).", "r²SCAN+rVV10 single point of a molecule in VASP, after a rough start in RPBE, 3 runs (2 to 3 atoms): 91 to 115 s each on 8 vCPUs (AMD EPYC, Intel Xeon).", "r²SCAN+rVV10 search for saddles and their ends in VASP, with the learned potential PET-MAD choosing the steps, 2 runs (166 atoms): 32,795 to 34,218 s each on 32 vCPUs (AMD EPYC).", "search for the lowest product with the learned potential PET-MAD and D3(BJ), 2 runs (163 to 166 atoms): 469 to 549 s each on 16 vCPUs (AMD EPYC).", "first guesses at the step's saddles with the learned potential PET-MAD and D3(BJ) (163 atoms): 397 s on 16 vCPUs (Intel Xeon).", "relaxations with a learned potential, and not DFT (161 atoms): 31 s on one shared H100.", "checks of the proposed structures with the learned potential PET-MAD and D3(BJ) (163 atoms): 46 s on 8 vCPUs (AMD EPYC).", "rev-vdW-DF2 single point of a molecule in VASP, after a rough start in RPBE, 3 runs (2 to 3 atoms): 38 to 47 s each on 8 vCPUs (Intel Xeon).", "RPBE single point of a molecule in VASP, after a rough start in RPBE, 3 runs (2 to 3 atoms): 19 to 20 s each on 8 vCPUs (Intel Xeon).", "HSE06-D3(BJ) single point of a molecule in VASP, after a rough start in RPBE, 3 runs (2 to 3 atoms): 25 to 32 s each on 8 vCPUs (Intel Xeon).", "rev-vdW-DF2 single point in VASP, after a rough start in RPBE, 4 runs (160 to 166 atoms): 289 to 669 s each on 16 vCPUs (AMD EPYC).", "RPBE single point in VASP, after a rough start in RPBE, 4 runs (160 to 166 atoms): 241 to 351 s each on 16 vCPUs (AMD EPYC).", "HSE06-D3(BJ) single point in VASP, after a rough start in RPBE, 4 runs (160 to 166 atoms): 1,311 to 2,911 s each on 32 vCPUs (AMD EPYC, Intel Xeon).", "r²SCAN+rVV10 force constants by finite differences in VASP, 4 runs (160 to 166 atoms): 3,387 to 6,702 s each on 32 vCPUs (AMD EPYC, Intel Xeon).", "r²SCAN+rVV10 force constants by finite differences in VASP, 3 runs (2 to 3 atoms): 306 to 450 s each on 8 vCPUs (Intel Xeon)."]}